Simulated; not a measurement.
{"formula": "W0.85Zr0.15S2", "space_group": "R3m", "property": "random alloy", "of": {"alloy": "W1-xZrxS2", "x": 0.15}, "method": {"name": "r²SCAN+rVV10 on a special quasirandom cell of 60 atoms, at 0 K and without the entropy of mixing", "program": "The DFT code, and icet 4.0 for the arrangement", "known_error": "We have no test on such alloys, and in our tests on eight alloys of two metals, the mixing energy missed the measured or fitted one by 17 meV per atom on average, and by 48 in Cu–Au."}, "notes": ["In our tests two codes' mixing energies differed by up to 1.3 meV per atom, which here would be 0.03 eV in the interaction parameter.", "The cell holds only 3 Zr atoms, so it is a rough stand-in for a random alloy.", "The distances are means over each shared site's 6 nearest atoms.", "The formation energy is relative to bcc W, ω-Zr (lower in r²SCAN+rVV10 than its usual form) and orthorhombic S₈.", "Our list of phases has no other structure of this formula, so none was compared."], "structure": {"cell": {"a": 3.239, "c": 18.401}, "sites": [[{"W": 0.85, "Zr": 0.15}, "3a", 0, 0, 0], ["S", "3a", 0, 0, 0.2492], ["S", "3a", 0, 0, 0.4176]], "relaxed_in": "r²SCAN+rVV10", "starting_structure": "one between the relaxed WS2 and ZrS2, both begun in the structure of WS2, which is a measured one from the Crystallography Open Database"}, "values": {"mixing_energy_meV_per_atom": 46.3, "interaction_parameter_eV_per_shared_site": 1.09, "formation_energy_eV_per_atom": -0.969, "density_g_per_cm3": 6.97, "volume_Å3_per_atom": 18.58, "volume_above_vegards_law_percent": -1.0, "mean_nearest_neighbour_distances_Å": {"W–S": 2.41, "Zr–S": 2.53}}, "ground_state": {"method": "r²SCAN+rVV10", "program": "dft", "energy_above_hull_meV_per_atom": 79}, "notes_on_the_results": {"notes": ["The cell has no gap in r²SCAN+rVV10, so HSE06 wasn't run.", "By a learned potential, ZrS2 would distort in this structure and gain 4 meV per atom. Its energy and volume leave that out, while the alloy's cell was free to distort, so the mixing energy may be too low, and the departure from Vegard's law may be the distortion's.", "Among measured and predicted phases the hull is of WS2 (P6_3/mmc) and ZrS2 (P-3m1), and lies 33 meV per atom below the end members in this structure, from which the mixing energy is taken.", "The mixing energy takes the end members on the cell's own k-points, and would be 46.3 meV per atom with them on their usual meshes. In our tests on small cells of metals, the k-points left errors of up to 4 meV per atom in the mixing energy.", "Neither end member was found to have moments, and the cell was calculated without spin. Another cell, which was started with parallel spins on Zr, gave a mixing energy of 46.3 meV per atom, at x = 0.15.", "The structure is the supercell's average, in WS2's symmetry, and the atoms lie up to 0.18 Å from its sites. A learned potential took the relaxation's first steps, and DFT finished it."]}, "run_times": {"this_property": ["r²SCAN+rVV10 single point, 8 runs (3 atoms): from 2 s (108 k-points) to 56 s (3,600 k-points) on 4 vCPUs, summing to 2.5 min.", "r²SCAN+rVV10 single point, 3 runs (60 atoms): from 84 s (48 k-points) to 4.5 min (180 k-points) on 16 vCPUs (AMD EPYC), summing to 9.0 min.", "r²SCAN+rVV10 single point (60 atoms, 180 k-points, spin-polarised): 6.2 min on 32 vCPUs (AMD EPYC).", "r²SCAN+rVV10 relaxation, 6 runs (3 atoms): from 5 s (722 k-points, 4 steps) to 8 s (578 k-points, 2 steps) on 4 vCPUs, summing to 43 s.", "r²SCAN+rVV10 relaxation, 3 runs (60 atoms, 3×3×3 k-mesh, 5 steps): from 90 s to 4.1 min (spin-polarised) on 16 vCPUs (AMD EPYC), summing to 9.6 min.", "r²SCAN+rVV10 single point with band energies, 5 runs (3 atoms): from 3 s (196 k-points, bands at 37 k-points) to 10 s (432 k-points, bands at 181 k-points) on 4 vCPUs, summing to 28 s.", "r²SCAN+rVV10+SOC single point with band energies, 2 runs (3 atoms, 108 k-points): 3 s (bands at 11 k-points) and 3 s (with a search for the band edges over many further k-points) on 4 vCPUs (AMD EPYC).", "The learned potential PET-MAD, first guess at the structure, which DFT may not use (3 atoms): 9 s on 4 vCPUs (AMD EPYC).", "The learned potential PET-OMat, relaxations of the shaken end members, with the choice of their supercell (60 atoms): 72 s on 4 vCPUs (Intel Xeon).", "icet and the learned potential PET-OMat, search for a special quasirandom structure, and its relaxation to start DFT from (60 atoms): 46 s on 4 vCPUs (Intel Xeon).", "r²SCAN+rVV10 relaxation, unconverged, 2 runs (60 atoms, 3×3×3 k-mesh, 6 steps): 2.1 min and 6.4 min (spin-polarised) on 16 vCPUs (AMD EPYC).", "Together these used 11 vCPU-hours.", "Of these, the runs added for a random alloy's supercell (methods run: r²SCAN+rVV10, a learned potential) used 11 vCPU-hours.", "A calculation may also rest on runs that weren't added for it.", "Its runs, timed or not, include those on its pure end members."]}}